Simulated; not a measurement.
{"formula": "Ru3IrO8", "space_group": "Immm", "property": "vacancy", "of": {"defect": "Ru vacancy", "site": ["Ru", "4f", 0.2507, 0.5, 0], "charge": 0}, "method": {"name": "r²SCAN supercell, relaxed in a fixed cell", "program": "dft", "known_error": "In 25 pure metals the vacancy's energy was 0.3 eV from the measured one on average and up to 1.1 eV off; no alloy or metallic compound was checked, and of magnetic compounds only two oxides, whose O vacancies were 0.3 and 0.9 eV too high."}, "notes": ["It is in a ferrimagnetic supercell of 96 atoms that repeats every 10.9 Å.", "In the compound the chemical potential of Ru is at most its element's, and wherever it is lower, the vacancy costs less by as much.", "An element's sites are numbered in the order in which the structure lists them.", "The values leave out spin–orbit coupling.", "The remaining notes are on the crystal's structure and ground state.", "Without a U, r²SCAN can turn an insulating oxide or halide with moments into a metal.", "The magnetic orders were compared without spin–orbit coupling, which is strong on Ru, and can change which is lowest.", "r²SCAN can give a metal moments that are too large, or that the real one lacks, and can choose the wrong order."], "values": {"formation_energy_with_its_atom_put_in_its_element_eV": 4.26, "the_same_with_no_atom_moved_eV": 6.12, "element_as": "hcp Ru (space group P6_3/mmc)", "change_of_net_moment_muB": -1.5}, "structure": {"cell": {"a": 6.259, "b": 6.347, "c": 6.341}, "sites": [["Ru", "2a", 0, 0, 0], ["Ru", "4f", 0.2507, 0.5, 0], ["Ir", "2b", 0, 0.5, 0.5], ["O", "4i", 0, 0, 0.3058], ["O", "4j", 0.5, 0, 0.3061], ["O", "8n", 0.2496, 0.1941, 0]], "relaxed_in": "r²SCAN", "starting_structure": "an ordered model of a disordered alloy, made by putting other elements into a structure from the Materials Project or the Crystallography Open Database and relaxing it with the learned potential PET-OMat"}, "ground_state": {"method": "r²SCAN", "program": "dft", "energy_above_hull_meV_per_atom": 0, "magnetic_order": "ferrimagnetic"}, "notes_on_the_results": {"notes": ["Of the sites that DFT relaxed, the cheapest is Ru2.", "Relaxing moves the nearest atoms: 6 O by 0.10 to 0.21 Å outwards.", "A learned potential (PET-OMat) gave DFT its first guesses, and found no other low minimum by pushing the atoms around this vacancy. Also relaxed: Ru1, 0.18 eV higher (its largest move is O's 0.17 Å). That comparison is only on the relaxation's coarser k-points."]}, "run_times": {"this_property": ["The learned potential PET-OMat, relaxations of a supercell with a vacancy (95 atoms, 2 defect positions): 75 s on 16 vCPUs (AMD EPYC).", "r²SCAN relaxation in a fixed cell, 3 runs (3×3×3 k-mesh, spin-polarised): from 2.5 min (95 atoms, 8 steps) to 7.4 min (95 atoms, 9 steps) on 16 vCPUs (AMD EPYC), summing to 13 min.", "r²SCAN single point, 2 runs (12 atoms, spin-polarised): 31 s (6×6×6 k-mesh) and 89 s (1,536 k-points) on 4 vCPUs (Intel Xeon).", "r²SCAN single point, 2 runs (95 atoms, 3×3×3 k-mesh, spin-polarised): 89 s to 2.5 min each on 16 vCPUs (AMD EPYC).", "r²SCAN single point (95 atoms, 192 k-points, spin-polarised): 8.9 min on 32 vCPUs (AMD EPYC).", "Together these used 9.7 vCPU-hours.", "Its runs, timed or not, include those on the perfect crystal, but not any shared ones behind its element's energy."]}}